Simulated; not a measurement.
{"material": "amorphous Sn₆Se₉₄", "family": "infrared chalcogenide glasses", "design": {"base": "Se", "second": "Sn", "second_percent": 6, "third": null, "third_percent": 0, "fourth": null, "fourth_percent": 0}, "nominal_atomic_percent": {"Se": 94.0, "Sn": 6.0}, "method": "One cell of this glass, which learned potentials quenched from the melt and DFT then relaxed. One cell's values scatter about the glass's. The melts were cooled under a load, which was chosen to bring six trial glasses near their measured densities. So fast a quench leaves more disorder than a real glass has, and the composition may really crystallise or unmix. VASP then calculated the cells in r²SCAN+rVV10 at one k-point, without spin. A learned potential proposes how the ions follow a strain or a field, and directions in which it slides are pinned. That can leave one cell's modulus a fifth too high. The moduli are Voigt's averages, an upper bound. Neighbours are counted within 0.4 Å of the sum of their covalent radii but not across four-membered rings, and their means are over the atoms. The mean bond length averages each kind of bond's median. The formation energy is from the elements' crystals and molecules, with no correction. The electrons' responses are plain r²SCAN's. The spectrum is of independent electrons on a finer mesh, with the empty bands raised by HSE06's shift. Tauc's line is fitted where α is 100,000 to 400,000 per cm. The index is at 1550 nm, from that spectrum alone. The index leaves out the defects' absorption, below the Tauc gap or under 0.25 eV in r²SCAN. A nearly gapless cell's index can be a fifth from the others'.", "check_against_measurements": {"summary": "Against measurements on chalcogenide films and glasses, this method's mean error, and its root-mean-square error in a change, were: density 3% low and 4% (32 cases, and 1 with no value); Young's modulus 14% low and 20% (32 cases); index 7% high and 11% (18 cases); dielectric constant κ 4% high and 24% (8 cases, and 2 with no value); Tauc gap 22% low and 29% (27 cases). Over amorphous materials of all sorts, they were 1% high and 2% for 50 bond lengths, and 1% high and 13% for 53 coordination numbers. Between like materials the Tauc gap did no better than predicting no change. There were too few cases to judge dielectric constant κ. No formation energy or thermal conductivity was compared.", "properties": {"density": {"bar": "met", "least_change_taken_as_resolved": "10%"}, "Young's modulus": {"bar": "missed, with an error in a change of 20%, against a bar of 13% and 44% for predicting no change", "least_change_taken_as_resolved": "22%"}, "refractive index": {"bar": "missed, with an error in a change of 11%, against a bar of 3.5% and 22% for predicting no change", "least_change_taken_as_resolved": "13%"}, "mean bond length": {"bar": "missed, with an error in a change of 2.7% among films, against a bar of 2% and 22% for predicting no change", "least_change_taken_as_resolved": "4%"}, "mean coordination number": {"bar": "missed, with an error in a change of 13% (15% among films), against a bar of 10% and 69% for predicting no change", "least_change_taken_as_resolved": "17%"}}, "failed": {"Tauc gap, between like materials": "an error in a change of 29%, against a bar of 9% and 24% for predicting no change"}}, "atoms_in_the_cell": {"Se": 94, "Sn": 6}, "density_g_per_cm3": 4.429, "youngs_modulus_gpa": 12.707, "mean_coordination": 2.12, "mean_bond_length_angstrom": 2.405, "formation_energy_ev_per_atom": 0.017, "static_dielectric_constant": 8.465, "refractive_index": 2.673, "tauc_gap_ev": 1.399, "bulk_modulus_gpa": 11.464, "shear_modulus_gpa": 4.83, "electronic_dielectric_constant": 7.097, "hse06_gap_between_levels_at_gamma_ev": 1.663, "failures": [], "structure_from_the_learned_potential": {"cubic_cell_side_angstrom": 14.577, "positions_angstrom": {"Se": [[10.589, 1.192, 9.793], [9.705, 4.123, 4.721], [8.38, 8.865, 3.856], [4.203, 5.286, 2.663], [10.136, 9.12, 9.354], [6.772, 11.716, 2.083], [3.211, 3.312, 8.484], [12.666, 14.011, 6.673], [11.126, 8.528, 0.894], [2.557, 8.326, 7.946], [6.838, 3.477, 1.257], [4.028, 9.546, 9.345], [2.782, 12.17, 7.347], [12.232, 9.879, 10.085], [5.068, 0.548, 11.137], [11.164, 1.685, 13.425], [5.064, 13.26, 1.774], [7.802, 0.15, 3.831], [1.954, 1.487, 11.245], [7.723, 9.556, 13.161], [6.38, 13.53, 12.21], [5.488, 8.799, 1.572], [11.535, 6.933, 2.576], [13.698, 13.093, 10.944], [0.673, 8.877, 4.872], [4.251, 4.514, 11.872], [6.833, 5.998, 13.286], [6.947, 13.641, 7.137], [12.663, 10.241, 1.244], [5.242, 8.15, 10.721], [3.641, 2.537, 0.076], [8.877, 4.58, 1.413], [3.176, 12.525, 3.016], [1.672, 4.0, 0.206], [9.103, 11.281, 14.187], [14.163, 7.655, 13.24], [13.717, 1.345, 7.568], [7.904, 12.412, 4.08], [6.189, 12.223, 8.87], [13.119, 5.547, 1.516], [7.792, 12.672, 10.505], [13.214, 5.914, 6.058], [9.292, 0.7, 2.099], [7.429, 3.607, 4.733], [4.123, 5.156, 9.631], [0.572, 4.533, 6.555], [10.616, 6.679, 11.42], [0.149, 7.137, 0.854], [5.503, 8.375, 6.133], [2.726, 14.387, 8.04], [7.906, 3.541, 10.17], [0.221, 1.636, 2.594], [10.727, 3.285, 6.675], [1.543, 10.429, 12.763], [11.638, 5.267, 7.613], [6.742, 7.331, 4.419], [5.573, 9.873, 14.067], [8.401, 6.686, 0.295], [11.764, 9.094, 5.29], [12.074, 10.084, 12.409], [2.796, 0.494, 0.671], [2.696, 8.933, 3.675], [13.858, 13.606, 13.218], [9.617, 10.91, 7.824], [14.462, 2.578, 11.423], [2.21, 9.967, 0.381], [4.408, 6.718, 0.842], [7.123, 7.589, 9.339], [0.463, 8.561, 8.985], [0.048, 11.146, 5.041], [12.91, 13.507, 2.403], [1.166, 6.385, 11.921], [7.276, 1.159, 8.073], [2.125, 5.892, 5.551], [1.508, 11.98, 1.459], [11.694, 4.634, 11.305], [0.032, 6.44, 9.927], [4.347, 10.02, 4.95], [0.49, 11.593, 7.31], [7.12, 1.849, 14.18], [6.446, 4.799, 6.509], [10.615, 11.966, 12.581], [13.092, 2.597, 3.884], [3.028, 12.104, 12.087], [9.797, 8.061, 5.647], [11.636, 11.097, 6.77], [1.96, 5.09, 3.273], [9.75, 0.57, 11.896], [4.326, 1.407, 5.075], [10.583, 3.911, 13.347], [2.232, 1.061, 6.121], [11.198, 11.852, 2.235], [10.516, 0.015, 5.877], [14.535, 2.466, 0.383]], "Sn": [[8.152, 5.933, 11.035], [13.123, 0.869, 10.027], [5.316, 2.583, 7.159], [1.78, 14.186, 13.0], [11.407, 0.68, 3.568], [6.193, 2.782, 11.929]]}}, "structure_relaxed_by_dft": {"cubic_cell_side_angstrom": 14.503, "positions_angstrom": {"Se": [[10.519, 1.192, 9.68], [9.657, 3.989, 4.641], [8.311, 8.872, 3.823], [4.104, 5.258, 2.486], [10.21, 8.945, 9.43], [6.731, 11.666, 2.123], [3.221, 3.469, 8.498], [12.667, 13.933, 6.635], [11.11, 8.517, 0.919], [2.605, 8.02, 7.852], [6.787, 3.455, 1.288], [4.021, 9.427, 9.109], [2.912, 12.251, 7.037], [12.302, 9.678, 10.182], [5.074, 0.509, 11.106], [11.094, 1.531, 13.316], [5.048, 13.227, 1.74], [7.745, 0.216, 3.84], [1.936, 1.559, 11.098], [7.728, 9.571, 13.173], [6.42, 13.485, 12.269], [5.435, 8.88, 1.524], [11.46, 6.913, 2.616], [13.532, 13.001, 10.821], [0.622, 8.841, 4.787], [4.203, 4.413, 11.951], [6.763, 6.044, 13.318], [6.824, 13.561, 7.144], [12.689, 10.152, 1.422], [5.265, 8.281, 10.696], [3.597, 2.538, 0.179], [8.863, 4.514, 1.412], [3.127, 12.445, 2.921], [1.556, 3.952, 0.179], [9.072, 11.343, 14.163], [13.999, 7.481, 13.079], [13.686, 1.386, 7.497], [7.831, 12.398, 4.122], [6.098, 12.163, 8.939], [13.035, 5.5, 1.527], [7.765, 12.518, 10.522], [13.043, 5.972, 6.016], [9.243, 0.667, 2.083], [7.269, 3.791, 4.742], [4.182, 5.219, 9.739], [0.414, 4.456, 6.396], [10.592, 6.585, 11.511], [0.116, 7.075, 0.789], [5.383, 8.143, 5.937], [2.784, 14.428, 7.864], [7.901, 3.52, 10.216], [0.143, 1.649, 2.639], [10.61, 3.28, 6.645], [1.535, 10.369, 12.555], [11.484, 5.306, 7.583], [6.667, 7.284, 4.149], [5.529, 9.96, 13.942], [8.369, 6.671, 0.401], [11.643, 9.01, 5.265], [12.103, 10.057, 12.491], [2.739, 0.456, 0.57], [2.62, 8.911, 3.545], [13.828, 13.526, 13.099], [9.64, 10.785, 7.956], [14.339, 2.621, 11.348], [2.228, 9.915, 0.231], [4.231, 6.847, 0.785], [7.135, 7.576, 9.365], [0.495, 8.263, 8.848], [0.022, 11.108, 4.996], [12.927, 13.485, 2.412], [1.189, 6.267, 11.861], [7.273, 1.146, 8.047], [2.085, 5.779, 5.537], [1.501, 11.937, 1.329], [11.478, 4.464, 11.154], [0.115, 6.154, 9.833], [4.262, 9.908, 4.896], [0.676, 11.496, 7.224], [7.058, 1.765, 14.176], [6.637, 4.89, 6.722], [10.6, 11.936, 12.524], [12.905, 2.645, 3.85], [3.031, 12.021, 11.825], [9.667, 7.982, 5.629], [11.598, 10.974, 6.799], [1.887, 5.12, 3.194], [9.634, 0.508, 11.762], [4.436, 1.711, 5.048], [10.539, 3.778, 13.294], [2.311, 1.326, 6.037], [11.256, 11.747, 2.504], [10.472, 14.493, 5.907], [14.405, 2.384, 0.38]], "Sn": [[8.107, 5.916, 11.106], [13.056, 0.876, 9.945], [5.361, 2.709, 7.243], [1.808, 14.107, 12.769], [11.332, 0.633, 3.577], [6.165, 2.73, 11.935]]}}, "run_times": ["melt and quench on a learned NEP in LAMMPS, and an anneal on PET-MAD-S 1.6, 6 runs (100 atoms): 652 to 1,122 s each on 4 vCPUs (AMD EPYC, Intel Xeon).", "r²SCAN+rVV10 relaxation in VASP, 6 runs (100 atoms): 665 to 2,803 s each on 16 vCPUs (AMD EPYC).", "r²SCAN response to a field in VASP, 4 runs (100 atoms): 1,086 to 2,919 s each on 16 vCPUs (AMD EPYC, Intel Xeon).", "r²SCAN+rVV10 force constants in VASP, 4 runs (100 atoms): 494 to 784 s each on 16 vCPUs (AMD EPYC, Intel Xeon).", "r²SCAN+rVV10 elastic constants in VASP, 6 runs (100 atoms): 720 to 1,151 s each on 16 vCPUs (AMD EPYC, Intel Xeon).", "HSE06 levels in VASP, 4 runs (100 atoms): 161 to 233 s each on 16 vCPUs (Intel Xeon).", "r²SCAN optical spectrum in VASP, 4 runs (100 atoms): 527 to 688 s each on 16 vCPUs (AMD EPYC, Intel Xeon)."]}